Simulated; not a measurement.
{"formula": "TiNb14Mo", "space_group": "Cmmm", "property": "orbital make-up of the electronic states", "method": {"name": "r²SCAN, with Löwdin's projections of the states", "program": "our DFT code", "known_error": "In our tests on 61 crystals, our DFT code and VASP agreed within 0.05 eV on a centre and 1 point on a share nine times in ten, but another choice of orbitals often changes a share by 10 to 60% of itself, and typically moves a centre by 0.1 eV, or by 0.3 for an early metal's d and 0.7 for a metal's p."}, "notes": ["Our DFT code projects the states on free atoms' orbitals, made orthogonal by Löwdin's method, and our own script averages over energy, so counts and shares are approximate.", "A shell's centre is the mean energy of the middle 80% of its filled states, over all its element's atoms, and its marks are the means around their 10% and 90% points. Its count includes its share of the bonds, so a formally empty shell has one too.", "Energies are from the Fermi level, and states are counted down to −17 eV. A shell may have gaps between its marks, so its centre is a mean and needn't be a level. Weight in a distant band can pull a mark far out, and the centre too.", "Densities of states are of both spins, and are converged to about 5%, except beside narrow peaks and in dips. Those at the Fermi level are averaged over about 0.1 eV, so beside a steep edge they take in its tail.", "The rest of the states lies in shells that aren't named, such as most elements' outer s, or in no orbital, as between the atoms. Most metals' empty p shells aren't projected on, so their neighbours' counts and shares take in part of that weight."], "caution": "The crystal's structure or ground state is in some doubt; see the notes after the results.", "structure": {"cell": {"a": 6.589, "b": 9.285, "c": 9.299}, "sites": [["Ti", "2a", 0, 0, 0], ["Nb", "2c", 0.5, 0, 0.5], ["Nb", "2d", 0, 0, 0.5], ["Nb", "4e", 0.25, 0.25, 0], ["Nb", "4f", 0.25, 0.25, 0.5], ["Nb", "8n", 0, 0.2455, 0.2469], ["Nb", "8o", 0.2569, 0, 0.2445], ["Mo", "2b", 0.5, 0, 0]], "relaxed_in": "r²SCAN", "starting_structure": "a calculated one from the Alexandria database"}, "values": {"filled_shells": {"Ti 3d": {"electrons_per_atom": 2.7, "centre_eV": -1.32, "lower_mark_eV": -3.0, "upper_mark_eV": -0.2}, "Nb 4d": {"electrons_per_atom": 4.2, "centre_eV": -1.68, "lower_mark_eV": -3.3, "upper_mark_eV": -0.3}, "Mo 4d": {"electrons_per_atom": 5.3, "centre_eV": -1.89, "lower_mark_eV": -3.3, "upper_mark_eV": -0.5}}, "states_at_the_fermi_level_per_eV_per_atom": 1.29, "mean_states_per_eV_per_atom_in_ranges_from_the_fermi_level": {"−1.5 to 0 eV": 1.46, "−0.3 to 0 eV": 1.57, "0 to 0.3 eV": 1.17, "0 to 1.5 eV": 0.66}, "shares_at_the_fermi_level_percent": {"Nb 4d": 74, "Ti 3d": 8, "Mo 4d": 3, "the rest": 15}, "states_at_the_fermi_level_per_eV_per_atom_of_its_element": {"Ti 3d": 1.73, "Nb 4d": 1.09, "Mo 4d": 0.62}}, "ground_state": {"method": "r²SCAN", "program": "our DFT code", "energy_above_hull_meV_per_atom": 11, "magnetic_order": "antiferromagnetic", "kind_of_order_is_decided_in_this_method": false}, "notes_on_the_results": {"notes": ["Within 1.5 eV of the Fermi level the density of states, per eV and atom and averaged over about 0.1 eV, is highest (1.88) at the lower end of that range. Within 1.5 eV of the Fermi level it is lowest (0.39) at +1.00 eV.", "The remaining notes are on the crystal's structure and ground state.", "The magnetic order is undecided, since the lowest states are too close to rank with confidence. DFT often gives a metal weak moments that the real one lacks, so this one's may not be real."]}, "run_times": {"this_property": ["Our DFT code, r²SCAN single point with density of states (32 atoms, 147 k-points, 576-point k-mesh for the density of states, spin-polarised): 4.4 min on 16 vCPUs (AMD EPYC)."]}}